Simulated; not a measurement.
{"formula": "VPt8", "space_group": "I4/mmm", "property": "optical response and colour of a metal", "method": {"name": "r²SCAN", "program": "dft", "known_error": "In our tests on 21 metals, its reflectance near 633 nm missed the measured one by 4 percentage points in the median, but by 19 to 28 in copper, TiN and AuAl₂, and in an earlier test by 38 in VN."}, "notes": ["The spectrum is that of independent particles, without local fields or spin–orbit coupling. The free electrons' damping isn't calculated, but taken as 0.1 eV. The transitions between bands are smeared by 0.1 eV, and their lifetimes, which would smooth peaks and dips, are left out.", "A reflectance is a flat surface's at normal incidence, and the colour is that of its mirror reflection in daylight. They and ε are means over polarisations. The film is free-standing and has that mean ε, and the sunlight is AM1.5G. The sphere is far smaller than the wavelength, and a value for a range is a mean over photon energy.", "The lowest plasmon is taken as the first energy at which ε₁ rises through zero with an ε₂ under 2, or under 5 if that zero is sharp."], "structure": {"cell": {"a": 8.335, "c": 3.878}, "sites": [["V", "2a", 0, 0, 0], ["Pt", "8h", 0.3395, 0.3395, 0], ["Pt", "8i", 0.3281, 0, 0]], "relaxed_in": "r²SCAN", "starting_structure": "a calculated one from the Materials Project"}, "values": {"unscreened_plasma_energy_of_free_electrons_eV": 5.39, "least_unscreened_plasma_energy_over_polarisations_eV": 5.3, "polarisation_of_plasmon_and_onset": "none, as they are those of the mean ε", "lowest_plasmon_eV": null, "interband_onset_eV": null, "reflectance_percent": {"450 nm": 72, "550 nm": 75, "633 nm": 78, "650 nm": 78}, "permittivity_at_633_nm": {"ε1": -27, "ε2": 32}, "interband_ε2": {"0.5 eV": 112, "0.75 eV": 91, "1 eV": 105, "1.25 eV": 73, "1.5 eV": 56, "2 eV": 30, "3 eV": 14, "5 eV": 5.4}, "plasmonic_quality_−ε1/ε2_at_633_nm": 0.85, "colour_CIELAB": {"L*": 90, "a*": 0, "b*": 2, "C*": 2}, "sunlight_absorbed_by_an_opaque_piece_percent": 24, "daylight_through_a_10_nm_film_percent": 12, "width_of_hyperbolic_range_eV": 0.0, "absorption_of_a_small_sphere_in_water_um2_per_um3": {"400 to 700 nm": 8.8, "700 to 1350 nm": 1.9}, "mean_interband_ε2_from_800_to_2500_nm": 86}, "ground_state": {"method": "r²SCAN", "program": "dft", "energy_above_hull_meV_per_atom": 0, "magnetic_order": "none"}, "notes_on_the_results": {"notes": ["The free electrons' plasma energy is 5.39 eV (5.3 across c and 5.6 along c). The mean ε₁ first rises through zero at 6.88 eV, but with an ε₂ of 3.8 that is too damped to count as a plasmon. With such a loss a zero counts only if its width is under a fifth of its energy, and this one's is 5.02 eV. The mean ε has no plasmon up to 24 eV.", "The mean ε₂ of the transitions between bands is already over 1 at 0.3 eV, the lowest energy that is looked at, so no onset is given.", "The absorption of a small sphere of it in water has no strong, clear peak between 0.5 and 5 eV, but rises to 97 μm² per μm³ by 5 eV. The sphere's plasmon needs ε₁ near −3.5 and a small ε₂."]}, "run_times": {"this_property": ["r²SCAN single point with independent-particle optics (9 atoms, 648 k-points, 87 empty bands): 33 min on 4 vCPUs (AMD EPYC)."]}}